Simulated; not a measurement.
{"formula": "FeNiRh2", "space_group": "P4/mmm", "property": "magnetocrystalline anisotropy and orbital moments", "method": {"name": "r²SCAN with spin–orbit coupling, in the projected form, by second variation, summed by tetrahedra", "program": "dft", "known_error": "On 20 ferromagnetic metals in our tests, given their measured structures and orders, it had the measured easy direction for 16 and the anisotropy constant within a factor of two for 10, but another order can reverse its sign. r²SCAN has no unique form for spins that can tilt. On 60 random magnets with small cells, in the DFT code but with smearing, older PAW data and coarser k-meshes, the spin–orbit part in its multicollinear form, which we trust less, differed from the projected form's by a median of 21%, and had the other sign for 6. In the projected form, second variation came within 10% of self-consistent runs for 56 of the 58 of those that had both."}, "notes": ["The anisotropy field is 2K/M, the magnetic hardness is √(K/μ₀M²), and the bound on the energy product is for a coercivity as large as that field.", "The anisotropy is for 0 K, and includes the dipolar energy. We haven't tested the orbital moments against measurements.", "The remaining notes are on the crystal's structure and ground state.", "r²SCAN puts the magnetic metals Cr, Fe and Co too low in energy beside many of their compounds, so one that has been made can seem unstable, most of all where that element is among its competing phases.", "r²SCAN can give a metal moments that are too large, or that the real one lacks, and can choose the wrong order."], "caution": "The crystal's structure or ground state is in some doubt; see the notes after the results.", "structure": {"cell": {"a": 3.776, "c": 3.585}, "sites": [["Fe", "1a", 0, 0, 0], ["Ni", "1c", 0.5, 0.5, 0], ["Rh", "2e", 0, 0.5, 0.5]], "relaxed_in": "r²SCAN", "starting_structure": "a calculated one from the Alexandria database"}, "values": {"anisotropy_constant_MJ_per_m3": 1.19, "anisotropy_energy_meV_per_magnetic_atom": 0.19, "easy_axis": "c", "direction_is_clear_of_the_k_point_error": true, "anisotropy_field_T": 2.4, "magnetic_hardness_parameter": 0.97, "bound_on_the_energy_product_kJ_per_m3": 314, "spin_magnetisation_T": 1.26, "orbital_moments_μB": {"spins along c": {"Fe": 0.054, "Ni": 0.049, "Rh": 0.045}, "spins along a": {"Fe": 0.058, "Ni": 0.046, "Rh": 0.053}}}, "ground_state": {"method": "r²SCAN", "program": "dft", "energy_above_hull_meV_per_atom": 36, "magnetic_order": "ferromagnetic"}, "notes_on_the_results": {"notes": ["Spin–orbit coupling is added to the collinear state by second variation. In r²SCAN the spin moments within atomic spheres are Fe 3.32, Ni 0.87, Rh 0.79 μB. The magnetic atoms are taken to be those of Fe and Ni.", "The easy axis is c. Spins at right angles to it, along a, cost 0.189 meV per magnetic atom more, so K = 1.19 MJ/m³, to within about 0.06 from the k-points and how they are summed.", "In meV per magnetic atom, the energy along a less that along c is made of +0.206 from spin–orbit coupling in second variation with smearing, −0.018 from removing the smearing and +0.001 from the dipolar fields between the atoms (without a sample's shape). Half the change in each element's spin–orbit energy is Fe −0.130, Ni −0.094, Rh +0.421. That splits what two elements cause together equally between them, and would add up to the first part if second order were exact.", "Orbital moments are means over a site's atoms, projected on orthogonalised (Löwdin) atomic orbitals, in second variation, and positive where parallel to the atom's spin.", "The dipolar part is summed over the spin density of the run without spin–orbit coupling. It leaves out each atom's field on itself, taking an atom to be all the points that lie nearest to it.", "In its projected form, r²SCAN sees the spin density only along the direction that is being tested, so a tilt of the spins away from that direction has no exchange field.", "The finest k-mesh has 18,522 points. The directions' energies are summed on it by tetrahedra, which have no smearing but converge more slowly with the k-mesh. The density, the spin and orbital moments and the elements' shares have a Gaussian smearing of 0.1 eV. The PAW data and the cutoff, of 561 eV, are the defaults of the DFT code.", "The remaining notes are on the crystal's structure and ground state.", "The ground state leaves out spin–orbit coupling, which is strong on Rh, and can change or remove the moments, and with them the order and any gap."]}, "run_times": {"this_property": ["r²SCAN single point (4 atoms, 686 k-points, spin-polarised): 8 s on 4 vCPUs (Intel Xeon).", "NumPy and SciPy, dipolar sum over the spin density: 1 s on 4 vCPUs (Intel Xeon).", "r²SCAN single point with force-theorem magnetic anisotropy, continued from the converged state, 2 runs (4 atoms, 686 k-points, spin-polarised): 60 s (5,488-point k-mesh for the non-self-consistent bands) and 1.9 min (18,522-point k-mesh for the non-self-consistent bands) on 4 vCPUs (Intel Xeon).", "Together these used 12 vCPU-minutes."]}}